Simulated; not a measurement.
{"formula": "Na4CdGe2Se6", "space_group": "C2", "property": "relaxed structure and formation energy", "method": {"name": "r²SCAN", "program": "dft", "known_error": "On compounds other than oxides and halides in our tests, it missed measured formation enthalpies by 0.06 eV per atom and volumes by 1.6% on average. Its competing phases and elements may have used any of our builds. Put on one zero, their energies agreed within 0.13 meV per atom in nine of ten, but about one magnetic run in fifty ended in another state."}, "notes": ["A learned potential took the relaxation's first steps, and DFT finished it. No distortion of lower symmetry was looked for, except any that an order of spins or orbitals brings, so the crystal may be unstable against one.", "The hull is built from a list of measured and predicted phases of these elements, in the same method. Most of those were relaxed by a learned potential and then loosely by DFT, which in a few left the potential's cell as it was.", "A label such as Na1 counts that element's sites, in the structure's order.", "The formation energy is relative to bcc Na, hcp Cd, diamond Ge and trigonal Se.", "Our list of phases has no other structure of this formula, so none was compared.", "The gap in r²SCAN is typically 20 to 30% too narrow, by our tests."], "structure": {"cell": {"a": 7.839, "b": 12.082, "c": 7.104, "beta": 106.97}, "sites": [["Na", "2a", 0, 0, 0], ["Na", "2a", 0, 0.3085, 0], ["Na", "2a", 0, 0.6666, 0], ["Na", "2b", 0, 0.8419, 0.5], ["Cd", "2b", 0, 0.4764, 0.5], ["Ge", "4c", 0.1611, 0.1591, 0.5564], ["Se", "4c", 0.2342, 0.5015, 0.2494], ["Se", "4c", 0.2337, 0.6511, 0.7215], ["Se", "4c", 0.2381, 0.3248, 0.7422]], "relaxed_in": "r²SCAN", "before_relaxation": {"source": "a guess, made by putting other elements into another crystal's structure, and relaxing or resizing it with learned potentials", "space_group": "C2", "cell": {"a": 7.823, "b": 12.093, "c": 7.111, "beta": 107.01}, "sites": [["Na", "2a", 0, 0, 0], ["Na", "2a", 0, 0.3105, 0], ["Na", "2a", 0, 0.6684, 0], ["Na", "2b", 0, 0.8442, 0.5], ["Cd", "2b", 0, 0.4802, 0.5], ["Ge", "4c", 0.162, 0.1617, 0.5562], ["Se", "4c", 0.2334, 0.5036, 0.2503], ["Se", "4c", 0.2329, 0.653, 0.7222], ["Se", "4c", 0.2386, 0.3278, 0.7417]]}}, "values": {"formation_energy_eV_per_atom": -0.931, "energy_above_hull_meV_per_atom": 1, "cohesive_energy_eV_per_atom": 3.11, "band_gap_eV": 2.33, "gap_is_direct": false, "least_direct_gap_eV": 2.37, "density_g_per_cm3": 4.25, "volume_Å3_per_atom": 24.75, "magnetic_order": "none", "dimensions_of_bonding": 3, "is_polar": true, "nearest_neighbours_Å": {"Ge–Se": 2.35, "Cd–Se": 2.81, "Na–Se": 2.93}, "neighbours": {"Na1 and Na2": "6 Se at 2.98 to 3.17 Å [NaSe₆ octahedron, angles 79 to 106°]", "Na3": "6 Se (2 at 2.93, 2 at 3.00 and 2 at 3.07 Å) [NaSe₆ octahedron, angles 82 to 101°]", "Na4": "6 Se (2 at 3.01, 2 at 3.05 and 2 at 3.08 Å) [NaSe₆ octahedron, angles 81 to 100°]", "Cd": "6 Se (2 at 2.81, 2 at 2.92 and 2 at 2.93 Å) [CdSe₆ octahedron, angles 81 to 99°]", "Ge": "3 Se (2 at 2.35 and 1 at 2.38 Å) and 1 Ge at 2.42 Å [GeSe₃, with angles of 108, 112 and 114°]", "Se1, Se2 and Se3": "1 Ge at 2.35 to 2.38 Å, 1 Cd at 2.81 to 2.93 Å and 4 Na at 2.93 to 3.17 Å"}, "shortest_distances_of_other_pairs_Å": {"Na–Ge": 3.48, "Cd–Ge": 3.57, "Na–Na": 3.73}, "lowest_mixture_of_other_formulas": [{"formula": "Na4Ge2Se5", "space_group": "P-1", "share_of_atoms": 0.846, "formation_energy_eV_per_atom": -0.962, "structure_is_from": "the Materials Project"}, {"formula": "CdSe", "space_group": "P6_3mc", "share_of_atoms": 0.154, "formation_energy_eV_per_atom": -0.765, "structure_is_from": "the Materials Project"}], "energy_above_that_mixture_meV_per_atom": 1}, "notes_on_the_results": {"notes": ["Through their 6 Se, Na1 and Na2 each share edges with 8 Na and 2 Cd, and corners with 2 Na (Na–Se–Na 168 to 177°), 2 Cd and 6 Ge. Through its 6 Se, Na3 shares edges with 8 Na, 2 Cd and 2 Ge, and corners with 2 Na (Na–Se–Na 175°), 2 Cd and 2 Ge. Through its 6 Se, Na4 shares edges with 6 Na, 3 Cd and 2 Ge, and corners with 6 Na (Na–Se–Na 168 to 177°) and 2 Ge. Through its 6 Se, Cd shares edges with 9 Na and 2 Ge, and corners with 6 Na and 2 Ge. Through its 3 Se, Ge shares edges with 2 Na and 1 Cd, and corners with 8 Na and 1 Cd.", "The relaxed crystal is itself among the listed phases, one built by analogy with a form of Na₄MgGe₂Se₆.", "No moments survive from a start with parallel spins.", "The band gap is indirect, from a point near k = (0.4, 0, 0.33) to a point near k = (0.17, 0, 0.36). At their nearest, the two edges' k-points lie 0.19 Å⁻¹ apart. The least direct gap lies at a point near k = (0.23, 0, 0.34). Here k is in the reciprocal axes of the conventional cell."]}, "run_times": {"relaxation_and_ground_state": ["The learned potential PET-MAD, first guess at the structure, which DFT may not use (13 atoms): 12 s on 4 vCPUs (AMD EPYC).", "r²SCAN single point, 2 runs (13 atoms): 49 s (30 k-points, spin-polarised) and 64 s (120 k-points) on 4 vCPUs (Intel Xeon).", "r²SCAN relaxation (13 atoms, 30 k-points, 6 steps): 58 s on 4 vCPUs (Intel Xeon).", "r²SCAN single point with band energies (13 atoms, 30 k-points, bands at 78 k-points): 24 s on 16 vCPUs (Intel Xeon).", "r²SCAN single point with band energies, 2 runs (13 atoms, 30 k-points): 28 s (bands at 10 k-points) and 55 s (bands at 43 k-points) on 4 vCPUs (Intel Xeon).", "Together these used 24 vCPU-minutes."]}}